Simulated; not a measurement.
{"formula": "Ba2ScSbO6", "space_group": "Fm-3m", "property": "Seebeck coefficient against doping and temperature", "of": {"carriers": "electrons"}, "method": {"name": "Boltzmann equation at a constant relaxation time, on HSE06's bands with spin–orbit coupling, as our own script fitted them to its levels and r²SCAN's", "program": "The DFT code and BoltzTraP2 26.3.1"}, "notes": ["BoltzTraP2 interpolated the bands from 68 k-points that symmetry leaves distinct, and misses further points near the edges by about 1 meV.", "Each mass is that of one parabolic band with as many electrons and the same conductivity or Seebeck coefficient.", "While one sign of carrier conducts, the coefficient depends on how the relaxation time changes with energy, and not on its length. The second set of values has scattering in proportion to the density of states, which in doped crystals missed measurements by more, nearly always falling short, and sometimes had the wrong sign.", "The highest power factor is sought among the dopings of 10¹⁷ to 10²¹ per cm³ that give the coefficient the carriers' own sign, and leave the Fermi level within 0.5 eV of the gap.", "Doping only moves the Fermi level in the static crystal's bands, which is crude at 10²¹ per cm³. Phonon drag and polarons are left out, and whether the crystal can be so doped or so heated isn't calculated.", "The remaining notes are on the crystal's structure and ground state.", "The gap in r²SCAN is typically 20 to 30% too narrow, by our tests."], "caution": "Some of these results are doubtful; see the notes after them.", "values": {"net_doping_per_cm3": [1e+18, 1e+19, 1e+20, 1e+21], "seebeck_coefficient_microvolt_per_K": {"300 K": [-516, -320, -141, -41], "600 K": [-609, -411, -221, -78], "900 K": [-666, -468, -274, -111]}, "seebeck_coefficient_with_scattering_by_density_of_states_microvolt_per_K": {"300 K": [-465, -271, -103, -16], "600 K": [-555, -358, -170, -34], "900 K": [-606, -408, -215, -56]}, "conductivity_over_relaxation_time_1e18_per_ohm_m_s": {"300 K": [0.048, 0.48, 4.7, 41], "600 K": [0.046, 0.46, 4.5, 40], "900 K": [0.044, 0.44, 4.3, 38]}, "fermi_level_above_the_conduction_band_bottom_eV": {"300 K": [-0.09, -0.03, 0.05, 0.27], "600 K": [-0.24, -0.12, 0.02, 0.26], "900 K": [-0.41, -0.23, -0.04, 0.24]}, "conductivity_mass_in_electron_masses": {"300 K": [0.59, 0.59, 0.6, 0.68], "600 K": [0.61, 0.61, 0.62, 0.7], "900 K": [0.64, 0.65, 0.65, 0.73]}, "seebeck_mass_in_electron_masses": {"300 K": [1.2, 1.2, 1.2, 1.4], "600 K": [1.2, 1.2, 1.2, 1.4], "900 K": [1.3, 1.3, 1.3, 1.4]}, "highest_power_factor_over_relaxation_time_1e10_W_per_m_K2_s": {"300 K": 9.4, "600 K": 27, "900 K": 48}, "doping_at_that_power_factor_per_cm3": {"300 K": 1e+20, "600 K": 4e+20, "900 K": 7e+20}, "seebeck_coefficient_at_that_power_factor_microvolt_per_K": {"300 K": -128, "600 K": -126, "900 K": -136}, "gap_of_these_bands_eV": 5.34}, "structure": {"cell": {"a": 8.221}, "sites": [["Ba", "8c", 0.25, 0.25, 0.25], ["Sc", "4a", 0, 0, 0], ["Sb", "4b", 0.5, 0.5, 0.5], ["O", "24e", 0.257, 0, 0]], "relaxed_in": "r²SCAN", "starting_structure": "a calculated one from the Materials Cloud three-dimensional crystals database, as copied in the data set Massive Atomic Diversity"}, "ground_state": {"method": "r²SCAN", "program": "dft", "energy_above_hull_meV_per_atom": 0, "magnetic_order": "none"}, "notes_on_the_results": {"notes": ["The bands are r²SCAN's, corrected by a fit to HSE06's own levels at 52 k-points. Near the edges the fit misses a point that is left out of it by about 1 meV, on average.", "The bands have a gap of 5.34 eV, against a gap of 4.19 eV in r²SCAN with spin–orbit coupling.", "Within 0.3 eV of their bottom, the conduction bands have minima at X (3 valleys) and at Γ (one valley, 0.21 eV higher). Valleys with a barrier of under 15 meV between them count as one."], "on_the_method": {"known_error": "In our only tests with gaps over 1 eV in r²SCAN, on three oxides and TiCoSb, whose gaps reach 2.2 eV, it fell short of all 14 measured coefficients, typically by a third."}}, "run_times": {"this_property": ["r²SCAN+SOC single point with band energies, 3 runs (10 atoms, 4×4×4 k-mesh): from 9 s (bands at 3 k-points) to 18 s (bands at 20 k-points) on 4 vCPUs (AMD EPYC), summing to 39 s.", "r²SCAN+SOC single point with band energies (10 atoms, 4×4×4 k-mesh, bands at 77 k-points): 17 s on 16 vCPUs (AMD EPYC).", "Gaussian-process model of a hybrid's correction to the bands, 3 runs: 1 to 2 s each on 4 vCPUs (Intel Xeon), summing to 5 s.", "HSE06+SOC single point with band energies, 2 runs (10 atoms, 3×3×3 k-mesh, light settings): 62 s (bands at 20 k-points) and 78 s (bands at 28 k-points) on 16 vCPUs (AMD EPYC).", "BoltzTraP2, band interpolation and Boltzmann transport (10 atoms, 13 bands, 68 irreducible k-points): 8 s on 4 vCPUs (Intel Xeon).", "BoltzTraP2, band interpolation and search for valleys (10 atoms, 13 bands, 68 irreducible k-points): 3 s on 4 vCPUs (Intel Xeon).", "Together these used 46 vCPU-minutes."]}}